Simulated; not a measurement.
{"formula": "La2Pd3GaAl4", "space_group": "P-4m2", "property": "electric field gradients and quadrupole couplings", "method": {"name": "r²SCAN", "program": "our DFT code", "known_error": "In our tests on 74 crystals, 83 quadrupole couplings of various elements lay typically 10% from the measured ones, and within 25% four times in five, though small ones can be far off."}, "notes": ["The gradients are for atoms at rest. Vzz is the tensor's principal value of largest size. A coupling is the size of eQVzz/h, for the isotope's tabulated quadrupole moment Q (Stone, IAEA, INDC(NDS)-0833, 2021). A site's number counts its element's sites in the structure's order."], "caution": "Some of these results are doubtful; see the notes after them.", "values": {"sites": {"La": {"Vzz_1e21_V_per_m2": 6.62, "asymmetry": 0.44, "isotope": "139La", "quadrupole_coupling_size_MHz": 33.0, "highest_NQR_line_MHz": 6.92}, "Pd1": {"Vzz_1e21_V_per_m2": null}, "Pd2": {"Vzz_1e21_V_per_m2": -0.67, "asymmetry": 0.75, "isotope": "105Pd", "quadrupole_coupling_size_MHz": 10.7, "highest_NQR_line_MHz": 2.95}, "Ga": {"Vzz_1e21_V_per_m2": -7.53, "asymmetry": 0.0, "isotope": "69Ga", "quadrupole_coupling_size_MHz": 31.1, "highest_NQR_line_MHz": 15.6}, "Al1": {"Vzz_1e21_V_per_m2": -0.06, "asymmetry": 0.0, "Vzz_axis": "along c", "isotope": "27Al", "quadrupole_coupling_size_MHz": 0.224, "highest_NQR_line_MHz": 0.067}, "Al2": {"Vzz_1e21_V_per_m2": 0.35, "asymmetry": 0.0, "Vzz_axis": "along c", "isotope": "27Al", "quadrupole_coupling_size_MHz": 1.24, "highest_NQR_line_MHz": 0.373}, "Al3": {"Vzz_1e21_V_per_m2": 0.45, "asymmetry": 0.88, "Vzz_axis": "at right angles to c", "isotope": "27Al", "quadrupole_coupling_size_MHz": 1.59, "highest_NQR_line_MHz": 0.429}}}, "structure": {"cell": {"a": 4.388, "c": 10.338}, "sites": [["La", "2g", 0, 0.5, 0.2465], ["Pd", "1a", 0, 0, 0], ["Pd", "2g", 0, 0.5, 0.6243], ["Ga", "1b", 0.5, 0.5, 0], ["Al", "1c", 0.5, 0.5, 0.5], ["Al", "1d", 0, 0, 0.5], ["Al", "2g", 0, 0.5, 0.8658]], "relaxed_in": "r²SCAN", "starting_structure": "a calculated one from the Alexandria database"}, "ground_state": {"method": "r²SCAN", "program": "our DFT code", "energy_above_hull_meV_per_atom": 47, "magnetic_order": "none"}, "notes_on_the_results": {"notes": ["In 10²¹ V/m², Vzz comes out as −0.05 (asymmetry 0.00) at Pd1. That isn't given as a value, since it changes much with the k-points.", "At Al1, a coarser mesh of k-points changes the gradient by 15%.", "By Löwdin's projections, Al1's p orbital along the axis of Vzz holds 0.76 electrons, and the two across it 0.73 each on average; Al2's p orbital along the axis of Vzz holds 0.73 electrons, and the two across it 0.74 each on average; Al3's p orbital along the axis of Vzz holds 0.70 electrons, and the two across it 0.75 each on average. These counts move charge from anions to cations, so they compare only between sites with like neighbours, and to about 0.03 electron. In our tests an imbalance of under 0.2 electron followed the gradient poorly.", "The gradient at Pd2 is what is left of large parts that cancel. In our repeats of gradients over 0.3 × 10²¹ V/m² that passed our other checks, our DFT code's and VASP's sizes differed by over a quarter at 3 of 36 sites of Pd and 12 of 55 of Pt.", "At La, Pd2 and Ga, a coarser mesh of k-points may change the gradient by up to a quarter, or by 0.04 × 10²¹ V/m² where it is small.", "Where the asymmetry is near 1, Vzz's sign and axis say little."]}, "run_times": {"this_property": ["Our DFT code, r²SCAN single point with electric field gradients, 2 runs (10 atoms): 13 s (968 k-points) and 20 s (1,960 k-points) on 16 vCPUs (AMD EPYC).", "Our DFT code, r²SCAN single point (10 atoms, 432 k-points): 34 s on 4 vCPUs (AMD EPYC).", "Together these used 11 vCPU-minutes."]}}